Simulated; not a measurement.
{"formula": "SrRuTaO6", "space_group": "P312", "property": "Mössbauer parameters", "of": {"nucleus": "99Ru"}, "method": {"name": "r²SCAN", "program": "dft", "known_error": "In our tests its isomer shifts missed 11 measured ones by 0.06 mm/s on average, of a range of 1.9."}, "notes": ["The parameters are for atoms at rest. Velocities are for the γ ray of 89.4 keV. The coupling is eQVzz, for the excited level's tabulated quadrupole moment Q of +231 mb (Stone, IAEA, INDC(NDS)-0833, 2021).", "The hyperfine field rests on the calculated magnetic order, leaves out its orbital and dipolar parts, which can be as large, and isn't given as a value. In our tests on two oxides, with parallel spins, it was 0.9 and 2.9 times the measured one.", "The isomer shift is against Ru metal, from the density at the nucleus by a straight line that is fitted to the measured shifts of 11 sites. Four of those are complex ions, which we calculated in salts of our own choice. We haven't compared this nucleus's calculated couplings with measured ones.", "Spin–orbit coupling is left out, which can move the gradients at and beside Ta. In our tests it moved some heavy elements' by next to nothing, and Bi's in Bi₂Se₃ by over half.", "The gradients are those of the magnetic state, whose order, uneven filling of the orbitals or slight distortion can give a site a gradient or an asymmetry that the structure's symmetry forbids.", "The gradient at Ru depends on how its open d shell is filled, which spin–orbit coupling, left out here, can change. In our tests on four salts of Fe with nearly degenerate d orbitals, the splittings were mostly 1.6 to 3 times too large.", "The remaining notes are on the crystal's structure and ground state.", "The magnetic orders were compared without spin–orbit coupling, which is strong on Ru, and can change which is lowest.", "r²SCAN can choose the wrong magnetic order, or give one to a crystal that really has none."], "caution": "The crystal's structure or ground state is in some doubt; see the notes after the results.", "structure": {"cell": {"a": 5.239, "c": 5.355}, "sites": [["Sr", "1a", 0, 0, 0], ["Ru", "1d", "1/3", "2/3", 0.5], ["Ta", "1f", "2/3", "1/3", 0.5], ["O", "6l", 0.0046, 0.3794, 0.297]], "relaxed_in": "r²SCAN", "starting_structure": "a calculated one from the Alexandria database"}, "values": {"sites": {"Ru": {"isomer_shift_mm_per_s": 0.02, "quadrupole_coupling_mm_per_s": -0.01, "Vzz_1e21_V_per_m2": -0.164, "asymmetry": 0.62, "Vzz_axis": "at right angles to c", "contact_hyperfine_field_T": null}}}, "ground_state": {"method": "r²SCAN", "program": "dft", "energy_above_hull_meV_per_atom": 51, "magnetic_order": "antiferromagnetic"}, "notes_on_the_results": {"notes": ["At Ru the calculation gives a contact hyperfine field of size 50.6 T.", "By Löwdin's projections, Ru's d orbitals hold 5.92 electrons, and dxy + dx²−y² − (dxz + dyz)/2 − dz² is −0.01, with z along the axis of Vzz. These counts move charge from anions to cations, so they compare only between sites with like neighbours, and to about 0.03 electron. A positive imbalance makes Vzz more positive, but uneven p orbitals, which aren't counted, often outweigh it.", "The remaining notes are on the crystal's structure and ground state.", "A non-collinear magnetic order, of which none was calculated, is likely to be lower.", "Without a U, the gap in r²SCAN of a compound with moments on an open d shell can be several times too narrow."]}, "run_times": {"this_property": ["r²SCAN single point with electric field gradients (18 atoms, 192 k-points, spin-polarised): 22 s on 16 vCPUs (AMD EPYC).", "r²SCAN single point (18 atoms, 192 k-points, spin-polarised): 33 s on 16 vCPUs (AMD EPYC).", "Together these used 15 vCPU-minutes."]}}